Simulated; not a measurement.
{"formula": "K3OBr", "space_group": "Pm-3m", "property": "large polarons", "method": {"name": "r²SCAN+rVV10, by Fröhlich's model and Feynman's solution of it, from the band masses, the Born charges and the vibrations at Γ, with the response to a field in r²SCAN", "program": "dft", "known_error": "In our tests on six simple semiconductors and halides, the electrons' coupling lay within 20% of the value that follows from measurements in five (listed by Devreese, arXiv:cond-mat/0004497) and was half of it in CuCl (whose measured phonon we took from memory), and holes, edges of d or f bands and compounds of Pb, Bi or Po weren't tested."}, "notes": ["Spin–orbit coupling is left out. Where an edge is made of the levels of Br, other than s levels, it can change that carrier's mass severalfold, and the other values change with the mass.", "Masses are in electron masses, at the polar phonons' energy from each band edge, and α is the Fröhlich coupling. The model leaves out short-range forces, which can trap a carrier whatever its α.", "The remaining notes are on the crystal's structure and ground state.", "The gap in r²SCAN+rVV10 is typically 20 to 30% too narrow, by our tests."], "caution": "Some of these results are doubtful; see the notes after them.", "values": {"electron_frohlich_coupling": 4.0, "electron_polaron_binding_meV": 114, "electron_polaron_mass_m_e": 0.97, "hole_frohlich_coupling": 8.94, "hole_polaron_binding_meV": null, "hole_polaron_mass_m_e": null, "mean_longitudinal_polar_phonon_meV": 27}, "structure": {"cell": {"a": 5.149}, "sites": [["K", "3c", 0, 0.5, 0.5], ["O", "1b", 0.5, 0.5, 0.5], ["Br", "1a", 0, 0, 0]], "relaxed_in": "r²SCAN+rVV10", "starting_structure": "a calculated one from the Materials Project"}, "ground_state": {"method": "r²SCAN+rVV10", "program": "dft", "energy_above_hull_meV_per_atom": 3, "magnetic_order": "none"}, "notes_on_the_results": {"notes": ["ε∞ is 2.71 and ε₀ is 10.8, and 1/ε∞ − 1/ε₀, as a mean over directions, is 0.276. The longitudinal polar modes that screen most lie between 10 and 43 meV. One mean stands for them only roughly.", "Electrons, at Γ: the conductivity mass is 0.38, and α uses ⟨√m⟩² = 0.38. Summed over the polar modes, α is 4.00, and with a mean phonon of 27 meV the length √(ħ/2mω) is 19.3 Å. The polaron is bound by 114 meV, and its mass is 0.97.", "Holes, at Γ: the conductivity mass is 1.8, and α uses ⟨√m⟩² = 1.9, over 3 bands. Summed over the polar modes, α is 8.94, and with a mean phonon of 27 meV the length √(ħ/2mω) is 8.6 Å. The polaron is bound by 305 meV, and its mass is 160. The bands' mixing, which is left out, would make the polaron heavier. By direction and band, the masses run from about 0.56 to 4.9 or more, so one mass stands for them only roughly. The polaron's binding and mass count as no value, since so strongly coupled a carrier may well trap itself and hop, which a large polaron's model doesn't describe.", "With so narrow a calculated gap, ε∞ and a light band's mass can be far off, and the polarons' values with them."]}, "run_times": {"this_property": ["r²SCAN+rVV10 finite-difference Γ-point phonons with their ground state, 2 runs (5 atoms): 11 s (256 k-points) and 20 s (686 k-points) on 16 vCPUs (AMD EPYC).", "r²SCAN DFPT permittivity and Born charges with their ground state (5 atoms, 256 k-points, further k-points of its own for the field's response): 19 s on 4 vCPUs (AMD EPYC).", "r²SCAN+rVV10 single point with band energies (5 atoms, 5×5×5 k-mesh, bands at 49 k-points): 5 s on 4 vCPUs (Intel Xeon).", "Together these used 9.9 vCPU-minutes."]}}